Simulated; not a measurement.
{"formula": "KNaSrCl4", "space_group": "Imma", "property": "spin–orbit splittings at the band edges", "method": {"name": "r²SCAN with spin–orbit coupling", "program": "dft", "known_error": "In our tests on 11 semiconductors with no atom heavier than tellurium, r²SCAN's split-off energies were typically 5% under the measured ones (in Carrier and Wei, arXiv:cond-mat/0403409), while its gaps are usually too narrow, and its spin splittings have had only one test against measurement (Sakano et al., arXiv:1205.3005)."}, "notes": ["The bands, and so the gap, were made self-consistent with spin–orbit coupling, with no atom moved.", "The crystal has an inversion, which with time reversal keeps every level twofold, so no band's spins are split.", "The remaining notes are on the crystal's structure and ground state.", "The gap of a halide in r²SCAN+rVV10 is typically 25 to 35% too narrow, by our tests."], "caution": "The crystal's structure or ground state is in some doubt; see the notes after the results.", "structure": {"cell": {"a": 9.447, "b": 9.117, "c": 9.539}, "sites": [["K", "4e", 0, 0.25, 0.5848], ["Na", "4c", 0.25, 0.25, 0.25], ["Sr", "4a", 0, 0, 0], ["Cl", "8h", 0, 0.0597, 0.2922], ["Cl", "8i", 0.1882, 0.25, -0.0307]], "relaxed_in": "r²SCAN+rVV10", "starting_structure": "a calculated one from the Alexandria database"}, "values": {"r²SCAN_gap_without_the_coupling_eV": 5.47, "r²SCAN_gap_with_the_coupling_eV": 5.47, "valence_top_at": "Γ", "conduction_bottom_at": "Γ", "valence_spin_splitting_meV": 0, "valence_spin_splitting_coefficient_α_eV_Å": 0, "conduction_spin_splitting_meV": 0, "conduction_spin_splitting_coefficient_α_eV_Å": 0}, "ground_state": {"method": "r²SCAN+rVV10", "program": "dft", "energy_above_hull_meV_per_atom": 69, "magnetic_order": "none"}, "notes_on_the_results": {"notes": ["Without the coupling, neither edge is a threefold level that lies clear of the other bands, so no split-off energy is given.", "The remaining notes are on the crystal's structure and ground state.", "The crystal's relaxation moved far from the starting structure."]}, "run_times": {"this_property": ["r²SCAN single point, 2 runs (14 atoms): 12 s (3×3×3 k-mesh) and 19 s (96 k-points) on 4 vCPUs (Intel Xeon).", "r²SCAN single point with band energies (14 atoms, 3×3×3 k-mesh, bands at 55 k-points): 13 s on 16 vCPUs (Intel Xeon).", "r²SCAN single point with band energies (14 atoms, 3×3×3 k-mesh, bands at 18 k-points): 15 s on 4 vCPUs (Intel Xeon).", "r²SCAN+SOC single point with band energies (14 atoms, 3×3×3 k-mesh, with a search for the band edges over many further k-points): 7 s on 16 vCPUs (AMD EPYC).", "Together these used 8.4 vCPU-minutes."]}}